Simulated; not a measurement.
{"formula": "Sc5Co2PdIn2", "space_group": "P4/mbm", "property": "Bader charges", "method": {"name": "r²SCAN, with Bader's analysis of the density", "program": "our DFT code", "known_error": "In our tests on over 100 crystals, our DFT code's and VASP's mean charges of an element differed by 0.01 e in the median, and by about 0.3 e at most, in perchlorates, where our DFT code's match a calculation with all the electrons."}, "notes": ["A Bader charge is not an oxidation state: in a salt it's usually smaller, and in an alloy it also counts how the atoms share the space.", "Our own script averages the atoms' charges, and gives any maximum of the density on a bond between two like atoms of a non-metal or metalloid to those atoms.", "Electrons between the atoms, as in an electride, count as an atom's unless the density has a maximum there.", "The remaining notes are on the crystal's structure and ground state.", "r²SCAN puts the magnetic metals Cr, Fe and Co too low in energy beside many of their compounds, so one that has been made can seem unstable, most of all where that element is among its competing phases.", "r²SCAN can give a metal moments that are too large, or that the real one lacks, and can choose the wrong order."], "caution": "The crystal's structure or ground state is in some doubt; see the notes after the results.", "values": {"mean_charges_e": {"Sc": 1.41, "Co": -1.69, "Pd": -1.91, "In": -0.88}, "mean_basin_volumes_Å3": {"Sc": 12.0, "Co": 21.5, "Pd": 29.0, "In": 29.7}}, "structure": {"cell": {"a": 10.863, "c": 3.247}, "sites": [["Sc", "2c", 0, 0.5, 0.5], ["Sc", "8j", 0.071, 0.2027, 0.5], ["Co", "4g", 0.3676, 0.8676, 0], ["Pd", "2a", 0, 0, 0], ["In", "4g", 0.1738, 0.6738, 0]], "relaxed_in": "r²SCAN", "starting_structure": "a calculated one from the Alexandria database"}, "ground_state": {"method": "r²SCAN", "program": "our DFT code", "energy_above_hull_meV_per_atom": 114, "magnetic_order": "antiferromagnetic", "kind_of_order_is_decided_in_this_method": false}, "notes_on_the_results": {"notes": ["The remaining notes are on the crystal's structure and ground state.", "The magnetic order is undecided, since the lowest states are too close to rank with confidence."]}, "run_times": {"this_property": ["Our DFT code, r²SCAN single point with Bader charges (20 atoms, 256 k-points, spin-polarised): 2.9 min on 32 vCPUs (Intel Xeon).", "Our DFT code, r²SCAN single point with Bader charges (20 atoms, 256 k-points, spin-polarised): 2.3 min on 16 vCPUs (Intel Xeon).", "Together these used 2.2 vCPU-hours."]}}